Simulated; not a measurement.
{"formula": "NbV2Sn", "space_group": "P4/mmm", "property": "optical response and colour of a metal", "method": {"name": "r²SCAN", "program": "dft", "known_error": "In our tests on 21 metals, its reflectance near 633 nm missed the measured one by 4 percentage points in the median, but by 19 to 28 in copper, TiN and AuAl₂, and in an earlier test by 38 in VN."}, "notes": ["The spectrum is that of independent particles, without local fields or spin–orbit coupling. The free electrons' damping isn't calculated, but taken as 0.1 eV. The transitions between bands are smeared by 0.1 eV, and their lifetimes, which would smooth peaks and dips, are left out.", "A reflectance is a flat surface's at normal incidence, and the colour is that of its mirror reflection in daylight. They and ε are means over polarisations. The film is free-standing and has that mean ε, and the sunlight is AM1.5G. The sphere is far smaller than the wavelength, and a value for a range is a mean over photon energy.", "These are the figures of the magnetic order that is given, and can change much with that order. The plasma energy and colour can be far off if the moments are false.", "The lowest plasmon is taken as the first energy at which ε₁ rises through zero with an ε₂ under 2, or under 5 if that zero is sharp. The strongest peak of energy loss can lie far higher. Over 8 eV ε₁ often grazes zero, so the plasmon can be many eV wide, and another zero could have counted. Its energy hasn't been tested against measurement.", "The remaining notes are on the crystal's structure and ground state.", "r²SCAN can give a metal moments that are too large, or that the real one lacks, and can choose the wrong order."], "structure": {"cell": {"a": 4.363, "c": 3.479}, "sites": [["Nb", "1a", 0, 0, 0], ["V", "2e", 0, 0.5, 0.5], ["Sn", "1c", 0.5, 0.5, 0]], "relaxed_in": "r²SCAN", "starting_structure": "a calculated one from the Alexandria database"}, "values": {"unscreened_plasma_energy_of_free_electrons_eV": 3.24, "least_unscreened_plasma_energy_over_polarisations_eV": 3.15, "polarisation_of_plasmon_and_onset": "none, as they are those of the mean ε", "lowest_plasmon_eV": 18.44, "interband_onset_eV": null, "reflectance_percent": {"450 nm": 52, "550 nm": 58, "633 nm": 56, "650 nm": 56}, "permittivity_at_633_nm": {"ε1": 8.5, "ε2": 29}, "interband_ε2": {"0.5 eV": 23, "0.75 eV": 31, "1 eV": 31, "1.25 eV": 28, "1.5 eV": 32, "2 eV": 30, "3 eV": 19, "5 eV": 10}, "colour_CIELAB": {"L*": 80, "a*": -2, "b*": 4, "C*": 5}, "sunlight_absorbed_by_an_opaque_piece_percent": 44, "daylight_through_a_10_nm_film_percent": 16, "width_of_hyperbolic_range_eV": 0.0, "absorption_of_a_small_sphere_in_water_um2_per_um3": {"400 to 700 nm": 11, "700 to 1350 nm": 3.6}, "mean_interband_ε2_from_800_to_2500_nm": 29}, "ground_state": {"method": "r²SCAN", "program": "dft", "energy_above_hull_meV_per_atom": 35, "magnetic_order": "antiferromagnetic"}, "notes_on_the_results": {"notes": ["The free electrons' plasma energy is 3.24 eV (3.1 across c and 3.4 along c). The mean ε₁ first rises through zero at 0.53 eV, but with an ε₂ of 30 that is too damped to count as a plasmon. The lowest zero that is sharp, or has little loss, is the plasmon at 18.44 eV.", "Up to 8 eV, the mean ε₂ of the transitions between bands has a local peak of 35 at 0.9 eV. It is already over 1 at 0.3 eV, the lowest energy that is looked at, so no onset is given. A clear window, in which it stays under 1 just above the plasmon, is looked for only where the plasmon lies under 5 eV.", "At 633 nm, depending on the polarisation, it reflects 58% across c and 53% along c, a contrast of 4 points by the unrounded values.", "The absorption of a small sphere of it in water has no strong, clear peak between 0.5 and 5 eV, but rises to 51 μm² per μm³ by 5 eV. The sphere's plasmon needs ε₁ near −3.5 and a small ε₂.", "From 3.69 eV to 4.31 eV, ε₁ is negative for one polarisation and positive for another, and that is the widest of several such stretches. But to count as hyperbolic it has to be larger in size than ε₂ in both, and no such range is 0.05 eV wide. Within that stretch it comes nearest at 4.04 eV, where ε is −3.0 + 16i across c and 2.3 + 13i along c."]}, "run_times": {"this_property": ["r²SCAN single point with independent-particle optics (8 atoms, 640 k-points, 320-point k-mesh for the optics, 124 bands, k·p interpolation between the k-points, spin-polarised): 3.0 min on 4 vCPUs (Intel Xeon)."]}}